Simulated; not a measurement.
{"what": "The least recoil energy that knocks H off a surface, as in sputtering and in the ion step of plasma atomic layer etching", "surface": "a rearranged form of amorphous Si₃N₄ with NH₂ and NH", "kick": "It's given to the H atom, along the outward normal.", "series": "Other records change the material, its ending, the modifier, its coverage, the kicked atoms or the angle.", "method": "Born–Oppenheimer molecular dynamics in plane-wave PAW DFT, with r²SCAN in VASP, a cutoff of 400 eV and no dipole correction. It has Γ alone, Gaussian smearing of 0.08 eV, whose free energy it follows, and the PAW files H, N and Si.", "search": "The kicked atoms are given one common velocity, and the rest start still, at 0 K. Velocity Verlet moves them on VASP's forces, with no thermostat and a time step that keeps each move under about 0.1 Å. As bonds stretch, the electrons are solved again from spin-polarised starts, and a lower state is taken. A trial near the threshold then goes back to about where that state became the lower. The energy that it still gains is added to the outward motion of the kicked atoms and their ligands. A trial ends once the leading atom has turned back, or has come clear, with whatever it carries, by 2.5 Å more than the covalent radii's sum and at least 4 Å, or by 0.8 Å less once it's over the whole slab and pulled by under 0.2 eV/Å. One that does neither in 1.6 ps or 700 steps, or that nears the slab's next image, counts as not leaving. One that is clear counts as leaving if it has energy to spare. That is its kinetic energy along the normal, less the binding that remains and the numerical drift of the total energy, of which a hot molecule, or one with atoms that weren't kicked, is charged only its rise's share. The binding comes from the slab and the fragment calculated apart, each neutral and as it stands. Kicks are tried until one that takes it off and one that doesn't lie within 6%. That assumes that a stronger kick never does less, which can fail where the atom runs into others or can take them with it. Where that seemed likely, a weaker kick was tried too.", "limits": "This is one site and one direction, and counts only the first flight. What leaves is taken to be neutral, and the electrons stay in their lowest state that was found. Their total spin is free to change, which a real flight may be too quick for, and would then cost more. There are no vibrations, which would spread the threshold, and no spin–orbit coupling, which would lower it for a heavy open-shell atom. It isn't the ion energy at which sputtering begins, since an ion passes on only part of its energy, and that has to be turned outwards.", "check_against_measurements": "Three thresholds in r²SCAN were checked against electron-beam damage. A threshold's largest part is the energy to free an atom, which was checked by 24 elements' cohesive energies, without zero-point or spin–orbit terms. In r²SCAN those are a mean of 0.36 eV (6%) off, and the differences between elements 0.51 eV (25%), of which 94% have the right sign. The three thresholds meet the marks that were set beforehand, and those differences miss theirs, of 20%. Neither check has a surface of this sort, so it's unchecked.", "slab": "H₂₈N₄₆Si₃₁, over 116 Å². The slab was cut from a glass that learned NEP potentials quenched from the melt, and that r²SCAN+rVV10 relaxed to zero stress. Its lower part is held, and the cut bonds there are capped with H. The learned PET-MAD-S 1.6 annealed both the glass and the slab's top, and r²SCAN+rVV10 then chose among several forms. This is one patch of 1.2 nm² of one glass, whose sites differ from each other and from other patches'. Its top has tetrahedra that share an edge, which may be unusually reactive. All that, and any count in its name, describes the surface as it was first made. A further search with nothing added, on learned potentials and then in DFT, found a rearranged form, which is the start here. Its energy against the first, in eV a cell, is -0.89 in r²SCAN+rVV10, -1.07 in RPBE and -0.80 in rev-vdW-DF2. Back bonds broken: 3 Si–N. New ones: 2 Si–N. It has 2 more NH and 1 fewer NH₂. Pairs of tetrahedra that share an edge, which may be unusually reactive: 6, against 5 at first. A real surface needn't have this form. Its lattice is r²SCAN+rVV10's, from our DFT code. Its free atoms were relaxed in r²SCAN in VASP, to a largest force of 0.04 eV/Å.", "threshold_in_r²SCAN": {"eV": 5.58, "between_eV": [5.426, 5.724], "found": "as the middle of those two kicks, to within 2.7%", "the_H_leaves_just_above_it_as": "H", "ratio_to_the_frozen_removal_energy": 1.08}, "the_kicked_atoms": {"about": "In r²SCAN, before the kick. Bonds are judged by distance, up to 1.25 times the covalent radii's sum, but none is counted between a compound's cations, and only one for an H on a non-metal. Bader's charges scatter by about 0.1 e between like atoms.", "kicked_mass_Da": 1.0, "depth_of_the_H_under_the_highest_atom_Å": 0.0, "bonds_to_the_rest_Å": {"H–N": [1.01]}, "Bader_charges_e": {"the_kicked_H": 0.44, "mean_of_the_atoms_that_hold_it": {"N": -1.63}}, "the_slab's_gap_on_these_k_points_eV": 4.21}, "frozen_removal_energy": {"about": "The energy to take the kicked atoms far away with every atom frozen, theirs and the slab's, as single points on the r²SCAN structure. The slab and the free atoms are each neutral, and each the lowest that a few starting spins led to. The other methods start from r²SCAN's electronic states, and only rVV10 has long-range dispersion. Nothing relaxes, so it's more than a desorption energy.", "eV": {"r²SCAN": 5.16, "r²SCAN+rVV10": 5.18, "PBEsol": 5.42, "RPBE": 5.04, "HSE06": 5.23}, "the_methods": "agree that it costs energy", "spread_eV": 0.38, "spread_%_of_r²SCAN's": 7.4, "moments_in_r²SCAN_μB": {"free H": 1, "the slab that is left": 1.0}}, "trials_in_r²SCAN": [{"kick_eV": 5.426, "outcome": "the H turned back", "after_fs": 17, "steps_calculated": 28, "highest_rise_Å": 1.4, "gained_by_changes_of_spin_state_eV": 0.02, "drift_of_the_total_energy_%_of_the_kick": 0.7}, {"kick_eV": 5.724, "outcome": "H leaves", "after_fs": 25, "steps_calculated": 38, "highest_rise_Å": 2.53, "kinetic_energy_along_the_normal_eV": 0.22, "binding_that_remains_eV": 0.01, "spare_eV": 0.18, "gained_by_changes_of_spin_state_eV": 0.03, "drift_of_the_total_energy_%_of_the_kick": 0.4}, {"kick_eV": 7.524, "outcome": "H leaves", "after_fs": 11, "steps_calculated": 33, "highest_rise_Å": 2.6, "kinetic_energy_along_the_normal_eV": 2.15, "binding_that_remains_eV": 0.01, "spare_eV": 2.11, "gained_by_changes_of_spin_state_eV": 0.01, "drift_of_the_total_energy_%_of_the_kick": 0.3}], "the_slowest_flight_that_left": {"about": "In r²SCAN, after the kick of 5.724 eV. The rise, the kinetic energy and the pull are along the normal, for the centre of mass of the kicked atoms with any ligands that hung on them, less any that have broken away. Their moment is that within the PAW spheres, which hold only part of it.", "columns": ["fs", "rise_Å", "kinetic_energy_eV", "the_cell's_potential_energy_eV", "pull_back_eV_per_Å", "moment_μB"], "rows": [[1.74, 0.53, 3.69, 1.98, 5.45, 0.0], [4.16, 1.03, 1.19, 4.21, 4.35, 0.0], [8.98, 1.52, 0.28, 5.04, 0.54, 0.34], [16.58, 2.02, 0.22, 5.11, 0.0, 0.38], [24.5, 2.53, 0.22, 5.08, 0.01, 0.38]], "hardest_pull_eV_per_Å": 5.45, "at_a_rise_of_Å": 0.53, "as_H_comes_clear": {"angle_from_the_normal_deg": 45, "kinetic_energy_of_its_sideways_motion_eV": 0.21, "kinetic_energy_of_the_slab_eV": 0.24, "largest_move_of_an_atom_of_the_slab_Å": 0.74}}, "least_energy_of_a_particle_that_could_give_the_kick": {"about": "By the kinematics of one elastic head-on collision, from the r²SCAN threshold. They hold only for one direct hit from behind the atom, as by an electron that has crossed a thin foil, and aren't thresholds for a plasma's ions.", "an_ion_eV": {"He": 8.67, "Ne": 30.8, "Ar": 58.1, "Kr": 119.0, "Xe": 184.0}, "an_electron_keV": 2.56}, "tests_of_the_method": {"The frozen removal energy in r²SCAN on a shifted 2×2 mesh": {"eV": 5.16, "difference_eV": 0.0, "difference_%": 0.0}}, "structure": {"about": "In Å, with atoms counted from 0.", "cell": [[10.728, 0.0, 0.0], [0.593, 10.854, 0.0], [0.0, 0.0, 24.2]], "symbols": ["Si", "N", "Si", "N", "N", "N", "N", "Si", "N", "Si", "Si", "N", "N", "Si", "N", "Si", "N", "Si", "Si", "Si", "N", "N", "Si", "N", "N", "N", "H", "H", "H", "H", "H", "H", "H", "H", "H", "H", "H", "H", "H", "N", "Si", "Si", "N", "Si", "N", "Si", "N", "N", "Si", "N", "N", "N", "Si", "Si", "Si", "N", "Si", "Si", "N", "N", "Si", "Si", "N", "N", "N", "Si", "Si", "Si", "Si", "Si", "Si", "N", "N", "Si", "Si", "H", "N", "N", "H", "N", "N", "N", "H", "N", "N", "H", "H", "N", "N", "N", "N", "H", "H", "H", "N", "H", "N", "H", "H", "N", "H", "H", "H", "N", "H"], "positions": [[1.007, 4.578, 2.898], [3.734, 6.919, 3.282], [5.192, 1.868, 3.478], [8.811, 6.255, 3.483], [3.711, 2.662, 3.536], [5.474, 0.144, 3.553], [0.959, 6.191, 3.706], [7.428, 7.49, 3.714], [8.138, 0.096, 3.828], [2.231, 7.385, 3.867], [4.791, 5.75, 3.882], [10.335, 8.554, 4.019], [1.193, 3.546, 4.276], [10.277, 6.88, 4.401], [3.258, 10.443, 4.433], [10.619, 2.415, 4.501], [6.178, 6.616, 4.522], [6.696, 0.455, 4.708], [2.89, 3.427, 4.774], [9.291, 9.658, 4.783], [6.376, 2.136, 4.84], [7.897, 8.588, 4.904], [8.696, 4.95, 4.914], [9.094, 3.269, 4.985], [3.942, 4.813, 5.137], [2.371, 7.853, 5.543], [3.997, 7.335, 2.398], [3.483, 2.948, 2.589], [6.258, 10.457, 2.727], [11.187, 8.916, 3.608], [8.732, 0.884, 3.606], [2.967, 10.382, 3.474], [10.494, 4.26, 2.169], [2.188, 4.547, 2.0], [5.754, 2.33, 2.18], [6.981, 8.052, 2.418], [1.956, 8.568, 3.009], [5.228, 4.858, 2.786], [10.335, 1.802, 3.178], [0.493, 1.092, 5.571], [2.215, 0.778, 5.622], [3.504, 9.251, 5.629], [9.788, 5.966, 5.792], [7.538, 2.982, 5.803], [7.297, 4.707, 5.953], [6.706, 8.972, 6.103], [5.033, 8.66, 6.019], [3.032, 2.253, 6.01], [6.467, 6.21, 6.227], [9.614, 10.423, 6.39], [7.033, 10.669, 6.314], [3.309, 10.511, 6.818], [3.977, 5.043, 6.846], [10.539, 0.147, 6.947], [1.996, 7.008, 7.103], [7.084, 7.634, 7.166], [8.36, 11.202, 7.302], [9.997, 5.686, 7.455], [8.069, 2.096, 7.212], [0.952, 9.577, 7.723], [3.589, 2.42, 7.655], [4.739, 7.926, 7.623], [10.52, 4.056, 7.784], [4.656, 3.706, 7.611], [3.071, 7.946, 8.132], [10.754, 8.4, 8.557], [4.19, 10.63, 8.31], [9.486, 2.667, 8.188], [7.717, -1.335, 9.956], [1.424, 4.214, 8.401], [7.937, 7.424, 8.644], [5.138, 9.246, 8.684], [7.38, 0.048, 8.976], [2.162, 9.263, 8.918], [1.245, 1.349, 9.322], [5.237, 3.879, 8.422], [10.523, 1.275, 8.295], [8.652, 5.896, 8.523], [8.399, 5.063, 9.06], [2.264, -0.091, 9.405], [11.138, 6.932, 7.779], [8.765, 3.161, 9.679], [8.965, -0.053, 11.469], [2.185, 2.669, 8.627], [11.74, 8.589, 9.983], [2.107, 4.817, 10.577], [6.824, 0.809, 9.362], [0.769, 1.661, 10.942], [8.26, -0.784, 11.457], [9.155, 8.61, 8.78], [1.252, 4.8, 10.027], [11.935, 7.863, 10.658], [9.42, 3.526, 10.366], [8.413, -1.447, 12.205], [7.253, 8.12, 10.086], [6.306, 8.076, 10.435], [4.532, 1.17, 8.319], [5.309, 1.018, 7.668], [8.157, 2.487, 10.132], [2.352, 5.285, 7.315], [5.505, -1.333, 8.851], [1.341, 1.183, 11.629], [0.687, 2.643, 11.193], [5.06, 6.26, 7.248], [0.783, 5.695, 10.124]], "held_atoms": [0, 1, 2, 3, 4, 5, 6, 7, 8, 9, 10, 11, 12, 13, 14, 15, 16, 17, 18, 19, 20, 21, 22, 23, 24, 25, 26, 27, 28, 29, 30, 31, 32, 33, 34, 35, 36, 37, 38], "kicked_atoms": [93], "direction_of_the_kick": [0, 0, 1], "moves_of_over_0.2_Å_by_the_end_of_the_trial_at_5.724_eV": {"H 82": [0.27, -0.65, 0.21], "H 93": [-0.41, 1.47, 2.53]}}, "run_times": ["r²SCAN relaxation in VASP (105 atoms): 260 s on 32 vCPUs (AMD EPYC).", "single point in VASP (r²SCAN), 6 runs (104 to 105 atoms): 41 to 365 s each on 32 vCPUs (AMD EPYC, Intel Xeon).", "single points of a free atom or molecule in VASP, in several spin states (r²SCAN) (1 atoms): 19 s on 16 vCPUs (Intel Xeon).", "a leg of a r²SCAN trajectory in VASP, 3 runs (105 atoms): 1,496 to 1,845 s each on 32 vCPUs (AMD EPYC, Intel Xeon).", "single points in VASP (r²SCAN, r²SCAN+rVV10, PBEsol, RPBE), 2 runs (104 to 105 atoms): 89 to 193 s each on 32 vCPUs (Intel Xeon).", "single points of a free atom or molecule in VASP, in several spin states (r²SCAN, r²SCAN+rVV10, PBEsol, RPBE) (1 atoms): 44 s on 16 vCPUs (Intel Xeon).", "r²SCAN single point in VASP, with Bader's charges by critic2 (105 atoms): 101 s on 32 vCPUs (AMD EPYC).", "single points in VASP (r²SCAN, HSE06), 2 runs (104 to 105 atoms): 343 to 531 s each on 32 vCPUs (AMD EPYC).", "single points of a free atom or molecule in VASP, in several spin states (r²SCAN, HSE06) (1 atoms): 64 s on 16 vCPUs (AMD EPYC)."]}